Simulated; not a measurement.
{"formula": "ZnIn2SnCl6", "space_group": "P1", "property": "band gap", "method": {"name": "HSE06, without phonons or spin–orbit coupling, but for the values that name the coupling", "program": "dft", "known_error": "In our tests on 31 oxides and halides of Zn, Cd, Ga, In, Ge, Sn or Sb, HSE06's gap was nearly always narrower than the measured one, by 0.55 eV on average."}, "notes": ["HSE06's band edges were sought on its k-mesh, at points where the ground state's bands lie at or near their edges, and where its own levels pointed to a narrower gap. So a place that symmetry doesn't fix is usually taken from those bands, and is only rough.", "The change that spin–orbit coupling makes to the gap is from HSE06 made self-consistent with it.", "Coordinates of k are in the reciprocal axes of the conventional cell."], "caution": "The crystal's structure or ground state is in some doubt; see the notes after the results.", "structure": {"cell": {"a": 6.398, "b": 8.257, "c": 7.109, "alpha": 54.06, "beta": 68.64, "gamma": 75.66}, "sites": [["Zn", "1a", 0, 0, 0], ["In", "1a", 0.2829, 0.2296, 0.2118], ["In", "1a", 0.7211, 0.7794, 0.78], ["Sn", "1a", 0.4403, 0.5126, 0.387], ["Cl", "1a", 0.1096, 0.3202, 0.802], ["Cl", "1a", 0.0912, 0.8542, 0.3519], ["Cl", "1a", 0.1971, 0.8543, 0.8009], ["Cl", "1a", 0.7014, 0.1981, 0.4279], ["Cl", "1a", 0.6056, 0.5278, 0.6399], ["Cl", "1a", 0.6303, 0.9917, 0.0719]], "relaxed_in": "r²SCAN+rVV10", "starting_structure": "a calculated one from the Alexandria database"}, "values": {"band_gap_eV": 3.08, "gap_type": "indirect", "valence_top_at": "near k = (0.33, 0.02, 0.09)", "conduction_bottom_at": "near k = (0.61, 0.15, 0.38)", "least_direct_gap_eV": 3.18, "least_direct_gap_at": "near k = (0.49, 0.09, 0.21)", "band_gap_with_spin_orbit_eV": 2.98, "least_direct_gap_with_spin_orbit_eV": 3.08}, "ground_state": {"method": "r²SCAN+rVV10", "program": "dft", "energy_above_hull_meV_per_atom": 58, "band_gap_eV": 2.64, "band_gap_with_spin_orbit_eV": 2.55, "magnetic_order": "none"}, "notes_on_the_results": {"notes": ["The remaining notes are on the crystal's structure and ground state.", "The crystal's relaxation moved far from the starting structure."]}, "run_times": {"this_property": ["HSE06 single point with band energies, 2 runs (10 atoms): 19 s (18 k-points, bands at 3 k-points) and 36 s (36 k-points, bands at 12 k-points) on 16 vCPUs (Intel Xeon).", "HSE06+SOC single point with band energies (10 atoms, 18 k-points, bands at 3 k-points): 3.1 min on 16 vCPUs (Intel Xeon).", "Together these used 65 vCPU-minutes."]}}